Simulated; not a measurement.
{"formula": "MgZnTeSe", "space_group": "R3m", "property": "lattice thermal conductivity", "of": {"temperature_K": 600}, "method": {"name": "the phonons' Boltzmann equation with three-phonon, four-phonon and isotope scattering, and wave-like tunnelling between branches, on forces from r²SCAN+rVV10", "program": "The DFT code, phono3py 4.13 and FourPhonon 1.3, with our own scripts for the force constants", "known_error": "In our tests near 300 K, some in PBEsol, crystals that were too anharmonic for this method or had imaginary modes came out at 0.3 to 4 times the measured value."}, "notes": ["Mg and Zn are ordered here on sites with like surroundings, over which a real sample may mix them at random. The conductivity is the ordered model's. Scattering by disorder is left out, so the disordered alloy's may be several times lower, above all where it mixes unlike masses.", "Wavevectors q are in the reciprocal axes of the conventional cell.", "The values leave out spin–orbit coupling.", "The remaining notes are on the crystal's structure and ground state.", "The gap in r²SCAN+rVV10 is typically 20 to 30% too narrow, by our tests.", "With spin–orbit coupling a gap in r²SCAN+rVV10 is usually too narrow, so it needn't be nearer the real one than the gap without."], "caution": "Some of these results are doubtful; see the notes after them.", "values": {"conductivity_W_per_m_K": null}, "structure": {"cell": {"a": 4.263, "c": 20.817}, "sites": [["Mg", "3a", 0, 0, 0], ["Zn", "3a", 0, 0, 0.4881], ["Te", "3a", 0, 0, 0.8654], ["Se", "3a", 0, 0, 0.37]], "relaxed_in": "r²SCAN+rVV10", "starting_structure": "a calculated one, made by putting other elements into a structure from the Materials Project or the Crystallography Open Database and relaxing it with the learned potential PET-OMat"}, "ground_state": {"method": "r²SCAN+rVV10", "program": "dft", "energy_above_hull_meV_per_atom": 38, "magnetic_order": "none"}, "notes_on_the_results": {"notes": ["The conductivity isn't settled, since in displacements as large as thermal motion's at 600 K the cubic forces are 30.2% of the harmonic ones, and we trust force constants of the lattice at rest only up to 30%. Its phonons' widths are on average 2.6% of their frequencies. The fitted force constants give no imaginary phonon.", "The solution itself came to 5.89 W/(m K), as a mean over directions. That and the figures below may be far off, and count as no values. In our tests, crystals that were too anharmonic mostly came out at 0.4 to 0.9 times their measured conductivities, but CuI at 4 times. The force constants were fitted to the forces in 150 randomly displaced supercells, with Born charges found by perturbation theory with r²SCAN.", "By direction, the solution came to 6.44 W/(m K) in the plane of a and b, and 4.80 along c.", "The heat capacity is 1.49 MJ/(m³ K). In displacements as large as classical thermal motion's, the cubic forces are 30% of the harmonic ones. The strongest bonds set that figure, which says little of a loosely held atom. Over all the modes, most of which carry little heat, the phonons' widths are on average 2.6% of their frequencies, and would be 1.0% without four-phonon scattering. Four-phonon collisions make 26% of the scattering of those that carry the heat.", "Half of the heat is carried by phonons below 39 cm⁻¹, and nine tenths below 90, in a spectrum that reaches 305 and whose widest gap runs from 220 to 244. Half is carried by free paths of over 51 nm, in modes that hold 1.6% of the heat capacity. Half is carried by phonons that are faster than 2.1 km/s, and half by those that live longer than 27 ps. These medians follow whichever modes still carry the heat, so more scattering can raise them.", "By frequency, in steps of 20 cm⁻¹ from zero, the shares of the heat are 16, 36, 20, 13, 8 and 3%, with 4% above 120. By branch, counted from the lowest at each wavevector, the first 6 carry 26, 32, 20, 10, 10 and 2%, and the other 6 together 1%.", "These are the 8 modes with the largest shares of the heat on this mesh of 3,249 wavevectors, each with its number of equivalent wavevectors, its frequency, speed and lifetime, and their joint share: branch 2 at q = (1/19, 0, 0), ×6, 11 cm⁻¹, 2.3 km/s, 400 ps, 4.2%; branch 3 at q = (1/19, 0, 0), ×6, 21 cm⁻¹, 4.4 km/s, 96 ps, 3.8%; branch 2 at q = (1/19, 0, 1/3), ×6, 17 cm⁻¹, 2.2 km/s, 190 ps, 1.9%; branch 1 at q = (1/19, 0, 0), ×6, 9 cm⁻¹, 2.1 km/s, 200 ps, 1.7%; branch 3 at q = (0, 1/19, 1/3), ×6, 29 cm⁻¹, 3.9 km/s, 55 ps, 1.7%; branch 2 at q = (0, 1/19, 1/3), ×6, 18 cm⁻¹, 2.7 km/s, 110 ps, 1.7%; branch 1 at q = (1/19, 0, 1/3), ×6, 16 cm⁻¹, 2.3 km/s, 160 ps, 1.6%; branch 3 at q = (1/19, 0, 1/3), ×6, 27 cm⁻¹, 3.7 km/s, 54 ps, 1.5%. The modes nearest Γ also stand for the longer waves that the mesh misses, so their shares, and those of the lowest frequencies, depend on the mesh. The four-phonon rates are sampled at random, so the lifetime and share of a mode that is scattered mostly that way can be far off.", "It would be 41% higher without four-phonon scattering, 2% higher with one isotope of each element, and 1% lower by relaxation times, which treat every collision as resisting the flow. Tunnelling between modes gives 1% of it, or 0.09 W/(m K), which is left out of the shares of the heat above. Our own correction for the longest sound waves, which phono3py's mesh samples poorly, gives 9% of the conductivity. In grains of 100 nm, whose walls scatter every phonon, it is 3.55 W/(m K), or 60% as much. Of the heat in those grains, tunnelling aside, half is carried below 54 cm⁻¹ and nine tenths below 102, and the lowest three branches carry 66%. With the bulk crystal's tunnelling, the conductivity within such a grain is 4.03 W/(m K) along a, 4.03 along b and 2.59 along c.", "By the fitted force constants, the lowest optical mode at Γ is 50 cm⁻¹, moving the atoms mostly perpendicular to c, with 49% of its kinetic energy on Se, 22% on Te, 16% on Mg and 13% on Zn; and the lowest mode of the waves that double the cell, at q = (0, 0, 3/2), is 30 cm⁻¹, moving the atoms mostly perpendicular to c, with 56% of its kinetic energy on Te and 32% on Zn. Under 40 cm⁻¹ the fit can be off by tens of cm⁻¹, and can hide a weak instability.", "A separate calculation of its harmonic spectrum, by frozen waves, found no imaginary mode at its own wavevectors."]}, "run_times": {"this_property": ["Drawing of randomly displaced supercells: 1 s on 4 vCPUs (Intel Xeon).", "r²SCAN+rVV10 single point, 85 runs: from 8 s (16 atoms, 16 k-points) to 87 s (28 atoms, 8 k-points) on 4 vCPUs, summing to 31 min.", "r²SCAN+rVV10 single point, 69 runs: from 5 s (20 atoms, 18 k-points) to 21 s (24 atoms, 12 k-points) on 16 vCPUs, summing to 10 min.", "r²SCAN DFPT permittivity and Born charges with their ground state (4 atoms, 196 k-points, further k-points of its own for the field's response): 57 s on 4 vCPUs (Intel Xeon Platinum 8488C).", "phono3py and FourPhonon, phonon Boltzmann transport with three-phonon scattering and randomly sampled four-phonon processes, after a fit of force constants to given forces (4 atoms, 3,249 three-phonon q-points): 2.8 min on 16 vCPUs (AMD EPYC).", "Together these used 5.7 vCPU-hours."]}}